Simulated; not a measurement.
{"formula": "CaLa2PtAl3Ge2", "space_group": "Amm2", "property": "Bader charges", "method": {"name": "r²SCAN, with Bader's analysis of the density", "program": "our DFT code", "known_error": "In our tests on over 100 crystals, our DFT code's and VASP's mean charges of an element differed by 0.01 e in the median, and by about 0.3 e at most, in perchlorates, where our DFT code's match a calculation with all the electrons."}, "notes": ["A Bader charge is not an oxidation state: in a salt it's usually smaller, and in an alloy it also counts how the atoms share the space.", "Our own script averages the atoms' charges, and gives any maximum of the density on a bond between two like atoms of a non-metal or metalloid to those atoms.", "Electrons between the atoms, as in an electride, count as an atom's unless the density has a maximum there.", "The values leave out spin–orbit coupling."], "values": {"mean_charges_e": {"Ca": 1.35, "La": 1.38, "Pt": -3.42, "Al": 0.96, "Ge": -1.79}, "mean_basin_volumes_Å3": {"Ca": 13.7, "La": 22.2, "Pt": 36.2, "Al": 14.1, "Ge": 30.5}}, "structure": {"cell": {"a": 4.361, "b": 12.469, "c": 7.27}, "sites": [["Ca", "2a", 0, 0, 0], ["La", "4d", 0, 0.2091, 0.3782], ["Pt", "2a", 0, 0, 0.593], ["Al", "2b", 0.5, 0, 0.3628], ["Al", "4e", 0.5, 0.111, 0.6977], ["Ge", "4e", 0.5, 0.1626, 0.0876]], "relaxed_in": "r²SCAN", "starting_structure": "a calculated one from the Open Quantum Materials Database"}, "ground_state": {"method": "r²SCAN", "program": "our DFT code", "energy_above_hull_meV_per_atom": 55, "magnetic_order": "none"}, "run_times": {"this_property": ["Our DFT code, r²SCAN single point with Bader charges (9 atoms, 448 k-points): 47 s on 4 vCPUs (AMD EPYC)."]}}